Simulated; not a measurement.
{"formula": "FeBO3", "space_group": "R-3c", "property": "the electronic and static permittivities, Born charges and optical vibrations at Γ", "method": {"name": "the dielectric response, starting from the crystal as relaxed in revPBE+D3", "program": "our DFT code", "run_in": "revPBE+D3", "as_run": ["Our DFT code calculated the response to a field and the vibrations at Γ by perturbation theory in revPBE+D3, for the relaxed crystal, in its magnetic order."], "by_quantity": ["birefringence: revPBE+D3, of the electrons alone, at long wavelengths; in size", "refractive index: revPBE+D3, of the electrons alone, at long wavelengths"], "in_general": "Perturbation theory gives the electronic permittivity and, except in most magnets, the Born charges. Where it can't take the ground state's functional, another stands in. Harmonic vibrations give the ions' part. Against measurements, r²SCAN's electronic permittivity was typically 5% off (HSE06's 2%), at worst 31% high or 66% low, and the top frequency 3%. Across 120 crystals, r²SCAN's static permittivity was typically 4% off below 20, and 21% above. Our DFT code gives the electrons' response and force constants. A repeat uses VASP. Our own scripts take slopes where runs give only forces or Berry phases, impose symmetry and sum rules, find the modes, and apply Gonze and Lee's formulas.", "caveats": ["In our tests r²SCAN's ε∞ was 7% above measurement in GaAs, but 29% in Cu₂O, whose band edge has d states."]}, "notes": ["Our DFT code calculated the response to a field and the vibrations at Γ by perturbation theory in revPBE+D3, for the relaxed crystal, in its magnetic order."], "caution": "Some of these results are doubtful; see the notes after them.", "structure": {"cell": {"a": 4.674, "c": 14.589}, "sites": [["Fe", "6b", 0, 0, 0], ["B", "6a", 0, 0, 0.25], ["O", "18e", 0.2964, 0, 0.25]], "relaxed_in": "revPBE+D3", "starting_structure": "a measured one from the Crystallography Open Database"}, "values": {"electronic_permittivity": 9.91, "static_permittivity": 31.0, "refractive_index": 3.148, "birefringence": 0.027, "lowest_optical_vibration_at_Γ_in_cm⁻¹": 189, "highest_vibration_at_Γ_without_the_longitudinal_shift_in_cm⁻¹": 1174, "highest_vibration_at_Γ_with_the_longitudinal_shift_in_cm⁻¹": 1261}, "notes_on_the_results": {"notes": ["Electronic permittivity ε∞, with the ions held: 9.85 in the plane of a and b and 10.03 along c, with a mean of 9.91. Well below the gap and above the vibrations, the mean gives a refractive index of 3.148, and the birefringence is 0.027, with the higher index for a field along c. In revPBE+D3, whose gaps are usually too narrow, the least direct gap is only 0.90 eV, so the index and the figures that follow from it may be too large. In our tests r²SCAN's ε∞ was 7% above measurement in GaAs, but 29% in Cu₂O, whose band edge has d states.", "Born charges in e, as means over directions: Fe +4.84, B +2.77 (principal values +0.87, +3.72 and +3.72), O −2.53 (principal values −3.28, −3.20 and −1.12).", "Static permittivity, with the ions free and the cell held: 29.1 in the plane of a and b and 34.6 along c, with a mean of 31.0. Of the 21.0 that the ions add to the mean, 6.88 comes from the vibration at 189 cm⁻¹ (kinetic energy 49% Fe and 44% O), 5.29 from that at 293 cm⁻¹ (75% O and 22% Fe) and 3.32 from that at 239 cm⁻¹ (52% O and 48% Fe). The polar vibrations' mean frequency, weighted by what each adds and taken over inverse squares, is 230 cm⁻¹.", "Optical vibrations at Γ, without the longitudinal shift, run from 189 to 1174 cm⁻¹, and number 27. The lowest one's kinetic energy is 49% Fe and 44% O, and the highest one's 75% B and 25% O. With the field that a long polar wave brings, the highest frequency in any direction is 1261 cm⁻¹."], "on_the_method": {"caveats": ["In revPBE+D3, whose gaps are usually too narrow, the least direct gap is only 0.90 eV, so the index and the figures that follow from it may be too large.", "D3's coefficients change steeply with this crystal's size, which may have given it a false cell, energy, modulus or magnetic order."]}}, "run_times": {"this_calculation": ["Our DFT code, revPBE+D3 DFPT Γ-point phonons, permittivity and Born charges with their ground state (10 atoms, 245 k-points, 384-point k-mesh for the field's response in a reduced basis, spin-polarised): 3.3 min on 16 vCPUs (AMD EPYC)."]}}